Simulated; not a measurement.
{"formula": "TlBeCrTe3", "space_group": "P2_1/m", "property": "magnetic ordering temperature, exchange couplings and magnons", "method": {"name": "r²SCAN+rVV10 fit to collinear orders' energies, with a classical Monte Carlo", "program": "The DFT code and UppASD 6.0.2", "known_error": "On insulators in our tests, it came within a quarter of the measured ordering temperature for 8 of 17, and was mostly too high."}, "notes": ["The couplings are from the energies of collinear orders, with the relaxed crystal held. 12 runs were made, in cells of up to 24 atoms. The k-meshes have 30 to 60 points.", "The Curie–Weiss temperature is much rougher than an ordering temperature, and can have the wrong sign where couplings compete.", "A coupling's neighbours are the number of such pairs that an atom of its first site has, on average.", "With the same couplings, quantum spins S would have mean-field and Curie–Weiss temperatures (S + 1)/S times as large as these classical ones.", "For Cr, Mn, Fe and Ni, r²SCAN's couplings are about 1.2 to 2.2 times too strong (judging by Alaei et al., arXiv:2504.15764). Classical spins order too low, which partly hides that in the temperature.", "The values leave out spin–orbit coupling.", "The remaining notes are on the crystal's structure and ground state.", "Without a U, the gap in r²SCAN+rVV10 of a compound with moments on an open d shell can be several times too narrow.", "With spin–orbit coupling a gap in r²SCAN+rVV10 is usually too narrow, so it needn't be nearer the real one than the gap without.", "r²SCAN+rVV10 can choose the wrong magnetic order, or give one to a crystal that really has none."], "caution": "Some of these results are doubtful; see the notes after them.", "structure": {"cell": {"a": 8.306, "b": 4.008, "c": 10.822, "beta": 113.79}, "sites": [["Tl", "2e", 0.0202, 0.25, 0.2925], ["Be", "2e", 0.5259, 0.25, 0.6008], ["Cr", "2e", 0.4708, 0.25, 0.1511], ["Te", "2e", 0.3206, 0.25, 0.8778], ["Te", "2e", 0.669, 0.25, 0.4352], ["Te", "2e", 0.7478, 0.25, 0.8296]], "relaxed_in": "r²SCAN+rVV10", "starting_structure": "a calculated one from the Alexandria database"}, "values": {"neel_temperature_K": null, "mean_field_temperature_K": 313, "curie_weiss_temperature_K": 296, "model_keeps_the_order": true, "magnon_bandwidth_meV": 81, "fastest_magnon_speed_km_per_s": 4.1, "mean_spins_with_what_they_induce_μB": {"Cr": 3.0}, "chief_couplings": [{"pair": "Cr–Cr", "distance_Å": 4.01, "neighbours": 2, "spins": "parallel", "J_meV": 16.1}, {"pair": "Cr–Cr", "distance_Å": 4.03, "neighbours": 2, "spins": "parallel", "J_meV": 23.3}, {"pair": "Cr–Cr", "distance_Å": 7.43, "neighbours": 2, "spins": "opposed", "J_meV": -1.1}]}, "ground_state": {"method": "r²SCAN+rVV10", "program": "dft", "energy_above_hull_meV_per_atom": 58, "magnetic_order": "antiferromagnetic"}, "notes_on_the_results": {"notes": ["They are fitted to E = −Σ J e·e over pairs of unit vectors, so a positive J favours parallel spins. There are 4 couplings, out to 7.6 Å, which take in those of longer bonds. Of the couplings, 1 is too small to tell from none, and taken as none. The fit has no separate term for one bond within that reach, at 6.95 Å, so its coupling is either missing or taken in by others. The model lacks a coupling between spins two steps apart along a row of neighbours, at 8.0 Å, which no order in a merely doubled cell can show. The fit misses the energies by 1.6 meV per spin, where those energies span 58 meV per spin. So large a misfit could hide weak couplings that matter, so the results are rough.", "All of one atom's couplings add up to: Cr +81.0 meV. In such a sum each counts as positive where it favours this order. In the model, parallel spins lie 2.3 meV per spin above this order, with the structure held.", "In the model this order is stable against every small turn, so no spiral, canting or other order lies lower. But the coupling that the model lacks, two steps along a row, can turn such an order into a spiral, and usually lowers the ordering temperature. So a spiral isn't ruled out for the crystal.", "In a classical Monte Carlo (UppASD) it orders at 54 K, against 313 K in mean field. Its couplings of over a twentieth of the strongest join the spins only into chains. The Monte Carlo's figure then rests on what little holds the order together, and on the shape of the sample that was simulated, so it isn't given as a value. Whether and where the real crystal orders would also depend on quantum fluctuations and on the anisotropy, which is left out.", "The magnons are from linear spin-wave theory without anisotropy. The long waves' speed in the slowest direction couldn't be settled.", "The remaining notes are on the crystal's structure and ground state.", "The ground state's band edges weren't searched for again with spin–orbit coupling, so its gap with that may be too wide."]}, "run_times": {"this_property": ["r²SCAN+rVV10 single point, 12 runs (spin-polarised): from 7 s (12 atoms, 60 k-points) to 28 s (24 atoms, 30 k-points) on 16 vCPUs (Intel Xeon), summing to 3.5 min.", "UppASD, classical Heisenberg Monte Carlo temperature scan with the model's ground state and spin waves (4 spins and 12 couplings per cell, supercells of some thousands of spins): 24 s on 16 vCPUs (Intel Xeon).", "Together these used 63 vCPU-minutes."]}}